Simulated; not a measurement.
{"material": "amorphous Ge₁₇Ag₁₀S₇₃", "nominal_atomic_percent": {"Ag": 10.0, "Ge": 17.0, "S": 73.0}, "how_its_cells_were_made": "The learned potential PET-MAD-S 1.6 cooled 6 melts of about 100 atoms (starting temperature 1100 to 1600 K) at 12 to 17 K/ps, under 1 GPa and with its pressure corrected to DFT's, to 45% of their starting temperature, and then to 300 K in a few ps. VASP, in r²SCAN+rVV10 without spin, then relaxed each glass's atoms and volume at 0 K. The melts were cooled under a load, which was chosen to bring six trial glasses near their measured densities. So fast a quench leaves more disorder than a real glass has, and the composition may really crystallise or unmix.", "cell": "Number 2 of 6. One cell's values scatter about the glass's.", "atoms_in_the_cell": {"Ag": 10, "Ge": 17, "S": 73}, "structure": {"method": "A learned potential's quench, last relaxed in r²SCAN+rVV10 by our DFT code.", "cubic_cell_side_angstrom": 13.439, "positions_angstrom": {"Ag": [[3.69, 9.98, 2.7], [4.3, 7.0, 8.77], [3.19, 0.8, 2.45], [5.16, 6.78, 12.95], [6.02, 1.29, 9.3], [11.28, 2.22, 4.55], [3.31, 6.63, 5.28], [3.5, 9.98, 13.07], [5.63, 10.5, 11.14], [8.74, 13.17, 9.14]], "Ge": [[5.63, 11.91, 0.96], [8.59, 6.46, 6.25], [2.44, 10.98, 9.14], [4.13, 3.97, 7.11], [2.55, 2.78, 10.25], [10.16, 12.33, 3.13], [5.97, 2.06, 13.23], [2.59, 6.98, 1.74], [1.62, 4.04, 4.7], [1.11, 5.19, 11.31], [11.51, 6.25, 12.95], [7.47, 8.68, 8.94], [7.95, 5.13, 0.78], [0.31, 12.12, 10.91], [5.7, 11.65, 7.44], [11.8, 11.87, 0.21], [12.68, 8.89, 1.8]], "S": [[0.18, 10.69, 0.84], [3.99, 3.39, 5.04], [2.66, 9.23, 7.75], [10.72, 11.83, 6.35], [0.93, 0.48, 12.13], [11.05, 2.1, 10.5], [10.24, 4.92, 5.96], [12.44, 3.53, 2.83], [3.45, 12.02, 1.38], [4.09, 7.65, 3.22], [4.48, 11.91, 9.37], [4.43, 0.07, 4.93], [7.46, 6.29, 12.51], [12.84, 6.55, 7.14], [2.81, 0.8, 11.38], [6.86, 0.04, 7.36], [12.73, 7.98, 10.92], [9.18, 1.4, 11.08], [6.36, 13.38, 12.81], [7.36, 5.55, 2.9], [0.44, 3.4, 10.11], [13.13, 11.04, 4.28], [10.65, 2.98, 8.72], [0.07, 5.3, 13.29], [9.28, 1.78, 6.0], [11.25, 5.09, 2.37], [13.26, 1.44, 6.3], [6.75, 9.71, 7.07], [10.25, 4.59, 0.53], [11.11, 6.68, 10.8], [8.97, 7.11, 8.32], [0.63, 3.28, 6.76], [11.84, 9.56, 3.81], [9.91, 11.18, 1.2], [1.78, 10.42, 11.21], [8.33, 3.35, 11.26], [4.36, 11.59, 5.57], [12.79, 8.6, 7.41], [2.88, 7.55, 13.1], [11.64, 11.6, 11.4], [7.33, 2.96, 1.26], [0.86, 7.01, 10.02], [10.95, 8.11, 0.61], [0.72, 12.36, 8.72], [6.47, 5.77, 5.99], [9.53, 1.01, 2.76], [10.27, 1.18, 7.6], [8.98, 9.69, 10.32], [9.13, 11.54, 4.93], [6.12, 9.99, 0.11], [6.27, 4.5, 7.66], [2.43, 4.72, 1.86], [8.1, 11.43, 10.82], [3.91, 2.44, 0.57], [6.34, 3.0, 11.13], [11.92, 0.71, 0.5], [9.94, 1.09, 0.72], [5.8, 8.08, 10.22], [1.31, 1.86, 3.61], [10.0, 11.28, 8.08], [9.01, 7.89, 4.55], [3.29, 4.61, 11.34], [7.34, 7.54, 3.41], [1.33, 0.57, 5.25], [0.64, 7.47, 2.75], [2.78, 5.68, 7.48], [6.27, 0.36, 3.81], [3.67, 2.15, 8.43], [1.03, 9.35, 6.48], [11.77, 6.16, 5.41], [12.29, 12.84, 3.56], [6.72, 12.02, 2.95], [4.41, 4.15, 1.7]]}}, "density": {"method": "The volume that VASP's r²SCAN+rVV10 gave after the learned potential's quench.", "known_error": "It was about 4% under the measured density in 32 chalcogenide glasses and films.", "g_per_cm3": 3.18}, "thermal_conductivity": {"method": "Calculated by the harmonic theory of Allen and Feldman, in r²SCAN+rVV10 without spin, by our plane-wave PAW DFT code. That relaxed the cell's atoms again at its volume, to 0.003 eV/Å, and found its force constants by perturbation theory, at 420 eV and Γ. They were interpolated to 4×4×4 wavevectors. The long-ranged forces of the Born charges are left out in this cell, where the filled and empty levels at that k-point, which may be a defect's, lie within 0.5 eV, and the levels there are smeared by 0.05 eV. A mode's diffusivity sums its couplings to the others by the heat flux, and we gave that sum's delta function a Gaussian's standard deviation of 0.59 meV, which is four spacings of the lower half of the modes. The modes have Bose–Einstein statistics, and the structure is frozen at every temperature. Anharmonicity, the long free paths of sound waves, any electrons' heat and a film's interfaces are left out.", "known_error": "It usually reads low, and it failed its check on changes. For about 35 chalcogenide glasses and films at room temperature, it gave a median of about 0.75 of the measured value, and 0.6 to 1.15 for eight in ten. Most bulk selenides read about 0.7, as did Ge₂Sb₂Te₅, the best-measured film, while one laboratory's films and two Te-rich glasses mostly read high. It followed the changes among bulk Ge–Ga–Se glasses, but among like tellurides it did worse than assuming none. Other temperatures are unchecked, and many such glasses soften or crystallise below 600 K.", "at_300_k_w_per_m_k": 0.197, "along_x_y_and_z_at_300_k_w_per_m_k": [0.184, 0.193, 0.213], "by_temperature_w_per_m_k": {"100 K": 0.165, "150 K": 0.182, "200 K": 0.19, "250 K": 0.194, "300 K": 0.197, "400 K": 0.199, "500 K": 0.201, "600 K": 0.201}}, "run_times": ["r²SCAN+rVV10 relaxation, perturbation theory and Allen–Feldman sums in our DFT code (100 atoms): 810 s on 16 vCPUs (AMD EPYC)."]}